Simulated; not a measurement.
{"formula": "Ba2Sn3O8", "space_group": "C2/m", "property": "Raman spectrum", "method": {"name": "harmonic modes at Γ, from force constants, Born charges and Raman tensors by perturbation theory in r²SCAN, with Placzek's formula for a powder's areas at 532 nm and 300 K, off resonance", "program": "The DFT code, with our own scripts for the modes, their symmetries and their areas", "known_error": "In our tests on 40 insulators, half of 110 measured Raman lines were met within 1.4%, and nine in ten within 7%; the line of largest area was the one that is measured strongest in 8 of 10 crystals (whose spectra we took from memory), and no efficiency was set against a measured one."}, "notes": ["Strongest means of largest area. Widths aren't calculated, and a narrow line may stand taller.", "Only a few kinds of bond are examined in naming a mode's motion, so it may also stretch others.", "The values leave out spin–orbit coupling.", "The remaining notes are on the crystal's structure and ground state.", "The gap in r²SCAN is typically 20 to 30% too narrow, by our tests."], "caution": "Some of these results are doubtful; see the notes after them.", "structure": {"cell": {"a": 12.628, "b": 6.49, "c": 5.475, "beta": 110.01}, "sites": [["Ba", "4i", 0.2822, 0, 0.832], ["Sn", "2a", 0, 0, 0], ["Sn", "4h", 0, 0.2594, 0.5], ["O", "4i", 0.0914, 0, 0.4031], ["O", "4i", 0.3966, 0, 0.5215], ["O", "8j", 0.0929, 0.2169, 0.8853]], "relaxed_in": "r²SCAN", "starting_structure": "a calculated one, made by putting other elements into a structure from the Materials Project or the Crystallography Open Database and relaxing it with the learned potential PET-OMat"}, "values": {"lines_allowed_by_symmetry": 18, "strongest_line_cm-1": 599, "strongest_line_percent_of_area": 26, "strongest_line_efficiency_1e-9_per_cm_per_sr": 71, "total_efficiency_1e-9_per_cm_per_sr": 280, "lines": [{"frequency_cm-1": 94, "symmetry": "Bg", "area_percent_of_strongest": 1, "kinetic_energy_and_motion": "Ba 63%, Sn 29%"}, {"frequency_cm-1": 105, "symmetry": "Ag", "area_percent_of_strongest": 20, "kinetic_energy_and_motion": "Ba 98%"}, {"frequency_cm-1": 111, "symmetry": "Ag", "area_percent_of_strongest": 25, "kinetic_energy_and_motion": "Ba 98%"}, {"frequency_cm-1": 138, "symmetry": "Bg", "area_percent_of_strongest": 8, "kinetic_energy_and_motion": "Sn 73%, Ba 17%"}, {"frequency_cm-1": 163, "symmetry": "Bg", "area_percent_of_strongest": 7, "kinetic_energy_and_motion": "O 52%, Sn 35%"}, {"frequency_cm-1": 218, "symmetry": "Bg", "area_percent_of_strongest": 12, "kinetic_energy_and_motion": "O 51%, Sn 42%"}, {"frequency_cm-1": 224, "symmetry": "Ag", "area_percent_of_strongest": 39, "kinetic_energy_and_motion": "O 94%"}, {"frequency_cm-1": 270, "symmetry": "Ag", "area_percent_of_strongest": 6, "kinetic_energy_and_motion": "Sn 84%"}, {"frequency_cm-1": 313, "symmetry": "Bg", "area_percent_of_strongest": 7, "kinetic_energy_and_motion": "O 92%; stretches Sn–O"}, {"frequency_cm-1": 334, "symmetry": "Ag", "area_percent_of_strongest": 4, "kinetic_energy_and_motion": "O 97%"}, {"frequency_cm-1": 385, "symmetry": "Ag", "area_percent_of_strongest": 10, "kinetic_energy_and_motion": "O 100%; stretches Sn–O"}, {"frequency_cm-1": 427, "symmetry": "Bg", "area_percent_of_strongest": 23, "kinetic_energy_and_motion": "O 97%; stretches Sn–O"}, {"frequency_cm-1": 465, "symmetry": "Ag", "area_percent_of_strongest": 4, "kinetic_energy_and_motion": "O 97%; stretches Sn–O"}, {"frequency_cm-1": 493, "symmetry": "Bg", "area_percent_of_strongest": 2, "kinetic_energy_and_motion": "O 96%; stretches Sn–O"}, {"frequency_cm-1": 527, "symmetry": "Bg", "area_percent_of_strongest": 20, "kinetic_energy_and_motion": "O 94%; stretches Sn–O"}, {"frequency_cm-1": 533, "symmetry": "Ag", "area_percent_of_strongest": 31, "kinetic_energy_and_motion": "O 98%; stretches Sn–O"}, {"frequency_cm-1": 599, "symmetry": "Ag", "area_percent_of_strongest": 100, "kinetic_energy_and_motion": "O 99%; stretches Sn–O"}, {"frequency_cm-1": 619, "symmetry": "Ag", "area_percent_of_strongest": 74, "kinetic_energy_and_motion": "O 99%; stretches Sn–O"}], "optical_modes_by_where_symmetry_allows_them": {"Raman": "10Ag + 8Bg", "infrared": "7Au + 11Bu"}, "mean_electronic_permittivity": 3.53}, "ground_state": {"method": "r²SCAN", "program": "dft", "energy_above_hull_meV_per_atom": 46, "magnetic_order": "none"}, "notes_on_the_results": {"notes": ["The line at 619 cm⁻¹ is 74% as strong as the strongest, so the calculation's error could make them change places.", "In the vibration at 599 cm⁻¹, with the largest move of an atom taken as 0.1 Å, the first-order changes of length include −0.01 to +0.07 Å for Sn–O (2.05 to 2.21 Å long, and changing most at 2.06) and −0.09 to −0.01 Å for Ba–O (2.57 to 2.87 Å long, and changing most at 2.58).", "For the three strongest lines, the sites with at least 15% of the kinetic energy are: O2 (71%) and O3 (23%) in the Ag line at 599 cm⁻¹; O3 (75%) and O1 (25%) in the Ag line at 619 cm⁻¹; O2 (83%) in the Ag line at 224 cm⁻¹. An element's sites are numbered in the structure's order.", "A separate calculation of its harmonic spectrum, by frozen waves, found no imaginary mode at its own wavevectors."]}, "run_times": {"this_property": ["r²SCAN DFPT Γ-point phonons, permittivity and Born charges with their ground state (13 atoms, 48 k-points, further k-points of its own for the field's response): 29 s on 16 vCPUs (AMD EPYC).", "r²SCAN DFPT Raman tensors and χ⁽²⁾ with their ground state (13 atoms, 3×3×3 k-mesh, 80-point k-mesh for the density and further k-points of its own for the field's response): 51 s on 16 vCPUs (AMD EPYC).", "Together these used 21 vCPU-minutes."]}}